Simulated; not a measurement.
{"formula": "Rb2PbPuBr8", "space_group": "P2/m", "property": "band gap", "method": {"name": "HSE06, without phonons or spin–orbit coupling", "program": "dft", "known_error": "We have no test on such magnets, and in our tests on four magnetic dioxides of actinides HSE06 missed the measured gap by 0.3 eV on average."}, "notes": ["The least direct gap is taken within one spin.", "Spin–orbit coupling, which is left out, splits a partly filled f shell, and may change this gap markedly.", "Coordinates of k are in the reciprocal axes of the conventional cell.", "The remaining notes are on the crystal's structure and ground state.", "A partly filled 5f shell has several states in r²SCAN, and a calculation can end in one that is up to 0.1 eV per atom above the lowest, with another gap and another ranking of the magnetic orders.", "r²SCAN puts the filled 5f levels of plutonium too high and the empty ones too low, so the real gap may be much wider than r²SCAN's, as it was by 1.5 to 2 eV in our tests of three dioxides.", "r²SCAN+rVV10 can choose the wrong magnetic order, or give one to a crystal that really has none."], "caution": "The crystal's structure or ground state is in some doubt; see the notes after the results.", "structure": {"cell": {"a": 6.456, "b": 8.907, "c": 8.164, "beta": 88.33}, "sites": [["Rb", "2i", 0, 0.2493, 0], ["Pb", "1g", 0.5, 0, 0.5], ["Pu", "1h", 0.5, 0.5, 0.5], ["Br", "2m", 0.2755, 0, 0.1962], ["Br", "2n", 0.2939, 0.5, 0.2113], ["Br", "4o", 0.2404, 0.2744, 0.62]], "relaxed_in": "r²SCAN+rVV10", "starting_structure": "a calculated one from the Alexandria database"}, "values": {"band_gap_eV": 1.09, "gap_type": "indirect, but nearly direct", "valence_top_at": "zone-boundary point k = (0.5, 0.5, 0)", "conduction_bottom_at": "zone-boundary point k = (0.5, 0, 0)", "least_direct_gap_eV": 1.11, "least_direct_gap_at": "zone-boundary point k = (0.5, 0.5, 0)", "band_gap_with_spin_orbit_eV": null}, "ground_state": {"method": "r²SCAN+rVV10", "program": "dft", "energy_above_hull_meV_per_atom": 98, "band_gap_eV": 0.46, "band_gap_with_spin_orbit_eV": 0.55, "magnetic_order": "ferromagnetic", "kind_of_order_is_decided_in_this_method": false}, "notes_on_the_results": {"notes": ["Both edges belong to the majority spin.", "HSE06 with spin–orbit coupling isn't set up here for magnets. The change that the coupling makes in r²SCAN+rVV10 would leave a gap of 1.18 eV, but what it does to this partly filled shell there needn't hold in HSE06.", "The remaining notes are on the crystal's structure and ground state.", "The ground state's moments on plutonium are the spins alone, without the orbital moments that spin–orbit coupling brings. The real moments on plutonium, and their order, may be quite different, or they may vanish.", "The magnetic order is undecided, since the lowest states are too close to rank with confidence."]}, "run_times": {"this_property": ["HSE06 single point with band energies, 2 runs (12 atoms, 16 k-points, bands at 6 k-points, spin-polarised): 6.4 to 13 min each on 16 vCPUs.", "PBEsol+U single point, 2 runs (12 atoms, 8 k-points, spin-polarised): 9 to 12 s each on 4 vCPUs (AMD EPYC).", "PBEsol+U search for the lowest filling of the orbitals (12 atoms, 8 k-points, spin-polarised, light settings): 30 s on 4 vCPUs (AMD EPYC).", "Together these used 5.4 vCPU-hours."]}}